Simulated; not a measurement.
{"formula": "KAl3(SO4)2(OH)6", "space_group": "R-3m", "property": "relaxed structure and ground state", "method": {"name": "PBEsol", "program": "dft", "in_general": "The crystal is relaxed with density functional theory in a plane-wave PAW code, using PBEsol, a GGA functional, with spin. DFT starts from a learned potential's guess (PET-MAD or PET-OMat) where that lies near the starting structure, and from the starting structure too where the guess goes far. A few collinear magnetic orders are tried wherever a moment survives, and the relaxation keeps the starting symmetry unless such an order lowers it. All this is at 0 K, for perfectly ordered crystals, without zero-point energy, spin–orbit coupling, a Hubbard U or long-range dispersion forces."}, "structure": {"cell": {"a": 6.999, "c": 17.111}, "sites": [["K", "3a", 0, 0, 0], ["Al", "9d", 0.5, 0, 0.5], ["H", "18h", 0.1355, 0.8645, 0.5543], ["S", "6c", 0, 0, 0.3048], ["O", "6c", 0, 0, 0.3908], ["O", "18h", 0.1158, 0.8842, 0.7246], ["O", "18h", 0.1264, 0.8736, 0.1398]], "relaxed_in": "PBEsol", "starting_structure": "a measured one from the Crystallography Open Database", "before_relaxation": {"space_group": "R-3m", "cell": {"a": 7.02, "c": 17.223}, "sites": [["K", "3a", 0, 0, 0], ["Al", "9d", 0.5, 0, 0.5], ["H", "18h", 0.1593, 0.8407, 0.5467], ["S", "6c", 0, 0, 0.3029], ["O", "6c", 0, 0, 0.3871], ["O", "18h", 0.1155, 0.8845, 0.7266], ["O", "18h", 0.1259, 0.8741, 0.1426]]}}, "values": {"volume_Å3_per_atom": 9.31, "density_g_per_cm3": 2.84, "formation_energy_eV_per_atom": -1.933, "band_gap_eV": 5.6, "least_direct_gap_eV": 6.12, "magnetic_order": "none"}, "measured": ["Measured at an unlisted temperature: a = 7.020 Å and c = 17.223 Å (Neues Jahrbuch für Mineralogie, Monatshefte, page 406, 1976; COD 9009284). The relaxed volume is 1.2% smaller. In the measured cell, the relaxed fractional coordinates put every atom but H within 0.07 Å of its measured place, and every H within 0.32 Å. A measured place of H is often rough, above all where it was found with X-rays, which hardly see H and put it too near the atom that it is bonded to."], "notes_on_the_results": {"notes": ["Relaxed KAl₃(SO₄)₂(OH)₆: space group R-3m, 26 atoms in the primitive cell, 9.31 Å³ per atom, 2.84 g/cm³", "Neighbours: K has 12 O (6 at 2.82 and 6 at 2.84 Å) [distorted KO₁₂ icosahedron]. Al has 6 O (4 at 1.88 and 2 at 1.96 Å) [AlO₆ octahedron]. H has 1 O at 0.99 Å, and faces 1 O at 1.89 Å (O–H···O 179°). S has 4 O (1 at 1.47 and 3 at 1.49 Å). O1 has 1 S at 1.47 Å. O2 has 1 S at 1.49 Å, 1 Al at 1.96 Å (S–O–Al 128°) and 1 K at 2.82 Å. O3 has 1 H at 0.99 Å, 2 Al at 1.88 Å (Al–O–Al 137°) and 1 K at 2.84 Å. The shortest K–Al distance is 3.49 Å and Al–Al 3.50 Å.", "DFT ends in this structure both from the starting structure and from a learned potential's guess.", "Formation energy: −1.933 eV per atom, from bcc K (space group Im-3m), fcc Al (space group Fm-3m), H₂ molecules, orthorhombic S₈ (space group Fddd) and O₂ molecules.", "Magnetism: no moments survive from a start with parallel spins.", "Band gap (PBEsol): 5.60 eV, indirect, from the zone-boundary point k = (0.5, 0, 0.5) to Γ. The least direct gap is 6.12 eV, at Γ. Here k is in the reciprocal axes of the conventional cell."]}, "run_times": {"this_calculation": ["PBEsol single point, 3 runs (26 atoms): from 8 s (196 k-points) to 11 s (50 k-points, spin-polarised) on 4 vCPUs (AMD EPYC), summing to 30 s.", "PBEsol relaxation, 2 runs (26 atoms): 13 s (3×3×3 k-mesh, 10 steps) and 17 s (50 k-points, 7 steps) on 4 vCPUs (AMD EPYC).", "PBEsol single point with band energies, 2 runs (26 atoms, 50 k-points): 6 s (bands at 8 k-points) and 8 s (bands at 33 k-points) on 4 vCPUs (AMD EPYC).", "Together these used 4.9 vCPU-minutes."]}}